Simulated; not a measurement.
{"formula": "C", "space_group": "Fd-3m", "property": "the electronic and static permittivities, Born charges and optical vibrations at Γ", "method": {"name": "the dielectric response, starting from the crystal as relaxed in RPBE", "program": "our DFT code", "run_in": "RPBE", "as_run": ["Our DFT code calculated the response to a field and the vibrations at Γ by perturbation theory in RPBE, for the relaxed crystal."], "by_quantity": ["birefringence: RPBE, of the electrons alone, at long wavelengths; in size", "refractive index: RPBE, of the electrons alone, at long wavelengths"], "in_general": "Perturbation theory gives the electronic permittivity and, except in most magnets, the Born charges. Where it can't take the ground state's functional, another stands in. Harmonic vibrations give the ions' part. Against measurements, r²SCAN's electronic permittivity was typically 5% off (HSE06's 2%), at worst 31% high or 66% low, and the top frequency 3%. Across 120 crystals, r²SCAN's static permittivity was typically 4% off below 20, and 21% above. Our DFT code gives the electrons' response and force constants. A repeat uses VASP. Our own scripts take slopes where runs give only forces or Berry phases, impose symmetry and sum rules, find the modes, and apply Gonze and Lee's formulas."}, "notes": ["Our DFT code calculated the response to a field and the vibrations at Γ by perturbation theory in RPBE, for the relaxed crystal.", "The Born charges are zero by symmetry."], "values": {"electronic_permittivity": 5.9, "static_permittivity": 5.9, "refractive_index": 2.428, "birefringence": 0, "lowest_optical_vibration_at_Γ_in_cm⁻¹": 1278, "highest_vibration_at_Γ_without_the_longitudinal_shift_in_cm⁻¹": 1278, "highest_vibration_at_Γ_with_the_longitudinal_shift_in_cm⁻¹": 1278}, "structure": {"origin_choice": 2, "cell": {"a": 3.589}, "sites": [["C", "8a", 0.125, 0.125, 0.125]], "relaxed_in": "RPBE", "starting_structure": "a measured one from the Crystallography Open Database"}, "notes_on_the_results": {"notes": ["Electronic permittivity ε∞, with the ions held: 5.90. Well below the gap and above the vibrations, the mean gives a refractive index of 2.428.", "No vibration is polar, so the static permittivity is the same.", "Optical vibrations at Γ in cm⁻¹: 1278 (×3)."]}, "run_times": {"this_calculation": ["Our DFT code, RPBE DFPT Γ-point phonons, permittivity and Born charges with their ground state (2 atoms, 9×9×9 k-mesh, 10×10×10 k-mesh for the field's response in a reduced basis): 3 s on 4 vCPUs (Intel Xeon)."]}}